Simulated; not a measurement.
{"formula": "C16H14N2O2S", "space_group": "P-1", "property": "spin–orbit splittings at the band edges", "method": {"name": "r²SCAN with spin–orbit coupling", "program": "dft", "known_error": "In our tests on 11 semiconductors with no atom heavier than tellurium, r²SCAN's split-off energies were typically 5% under the measured ones (in Carrier and Wei, arXiv:cond-mat/0403409), while its gaps are usually too narrow, and its spin splittings have had only one test against measurement (Sakano et al., arXiv:1205.3005)."}, "notes": ["The bands, and so the gap, were made self-consistent with spin–orbit coupling, with no atom moved.", "The crystal has an inversion, which with time reversal keeps every level twofold, so no band's spins are split.", "Coordinates of k are in the reciprocal axes of the conventional cell.", "The remaining notes are on the crystal's structure and ground state.", "In a crystal of molecules, the gap in r²SCAN+rVV10 was typically 35 to 45% narrower than by G₀W₀ in our tests."], "structure": {"cell": {"a": 6.841, "b": 10.073, "c": 10.695, "alpha": 112.44, "beta": 88.73, "gamma": 97.54}, "sites": [["C", "2i", 0.0487, 0.2041, 0.4863], ["C", "2i", 0.0972, 0.0719, 0.3943], ["C", "2i", 0.1246, 0.7499, 0.5366], ["C", "2i", 0.1845, 0.9557, 0.7252], ["C", "2i", 0.195, 0.6565, 0.0926], ["C", "2i", 0.1926, 0.6126, 0.4427], ["C", "2i", 0.2056, 0.2244, 0.1566], ["C", "2i", 0.2125, 0.7427, 0.0177], ["C", "2i", 0.2343, 0.5142, 0.0311], ["C", "2i", 0.2393, 0.2921, 0.0555], ["C", "2i", 0.2689, 0.6876, 0.8827], ["C", "2i", 0.2861, 0.0211, 0.4105], ["C", "2i", 0.2893, 0.4561, 0.8966], ["C", "2i", 0.2927, 0.2261, 0.9248], ["C", "2i", 0.3068, 0.5459, 0.823], ["C", "2i", 0.3292, 0.3056, 0.8361], ["H", "2i", 0.1045, 0.2816, 0.2322], ["H", "2i", 0.0801, 0.5477, 0.3654], ["H", "2i", 0.1454, 0.2669, 0.5735], ["H", "2i", 0.1503, 0.6972, 0.1969], ["H", "2i", 0.1461, 0.1105, 0.1075], ["H", "2i", 0.1812, 0.8535, 0.0655], ["H", "2i", 0.2325, 0.5489, 0.4989], ["H", "2i", 0.2882, 0.9074, 0.3473], ["H", "2i", 0.2826, 0.7552, 0.8242], ["H", "2i", 0.316, 0.0418, 0.5165], ["H", "2i", 0.3253, 0.6382, 0.3926], ["H", "2i", 0.3443, 0.2298, 0.2086], ["H", "2i", 0.3525, 0.5009, 0.7191], ["H", "2i", 0.4085, 0.0837, 0.3808], ["O", "2i", 0.215, 0.4333, 0.1091], ["O", "2i", 0.3888, 0.2526, 0.7202], ["N", "2i", 0.0222, 0.0099, 0.7129], ["N", "2i", 0.2428, 0.8309, 0.6448], ["S", "2i", 0.348, 0.048, 0.8671]], "relaxed_in": "r²SCAN+rVV10", "starting_structure": "a measured one from the Crystallography Open Database"}, "values": {"r²SCAN_gap_without_the_coupling_eV": 2.84, "r²SCAN_gap_with_the_coupling_eV": 2.84, "valence_top_at": "near k = (−0.42, 0.08, 0.21)", "conduction_bottom_at": "Γ", "valence_spin_splitting_meV": 0, "valence_spin_splitting_coefficient_α_eV_Å": 0, "conduction_spin_splitting_meV": 0, "conduction_spin_splitting_coefficient_α_eV_Å": 0}, "ground_state": {"method": "r²SCAN+rVV10", "program": "dft", "energy_above_hull_meV_per_atom": 210, "magnetic_order": "none"}, "notes_on_the_results": {"notes": ["Without the coupling, neither edge is a threefold level that lies clear of the other bands, so no split-off energy is given.", "The remaining notes are on the crystal's structure and ground state.", "Its volume ends 8% smaller than in the measured structure from which it began. The calculation leaves out thermal and zero-point expansion."]}, "run_times": {"this_property": ["r²SCAN single point, 2 runs (70 atoms): 5 s (18 k-points) and 34 s (72 k-points) on 16 vCPUs.", "r²SCAN single point with band energies, 2 runs (70 atoms, 18 k-points): 26 s (bands at 45 k-points) and 46 s (bands at 77 k-points) on 16 vCPUs (Intel Xeon).", "r²SCAN+SOC single point with band energies (70 atoms, 18 k-points, with a search for the band edges over many further k-points): 22 s on 16 vCPUs (AMD EPYC).", "Together these used 35 vCPU-minutes."]}}